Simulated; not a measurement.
{"formula": "K2Fe(CO3)2", "space_group": "C2/m", "property": "altermagnetism and spin splitting", "method": {"name": "r²SCAN+U (U = 2.5 eV on Fe)", "program": "dft", "known_error": "Its classing of a given order agreed with a second analysis for all 137 antiferromagnets in our tests, so it is as sure as the calculated order and structure."}, "notes": ["These values belong to the calculated collinear order, which may well not be the real one, and another order would have others.", "The remaining notes are on the crystal's structure and ground state.", "In our tests on oxides, the gap in r²SCAN with a U missed measured ones by 0.5 eV on average, and was about as often too wide as too narrow.", "r²SCAN+U can choose the wrong magnetic order, or give one to a crystal that really has none.", "With a U, an order of the d orbitals can distort a crystal far more than it really does."], "values": {"is_altermagnet": false, "largest_spin_moment_within_a_sphere_μB": 3.49}, "structure": {"cell": {"a": 9.026, "b": 5.229, "c": 6.498, "beta": 118.85}, "sites": [["K", "4i", 0.2112, 0, 0.6299], ["Fe", "2a", 0, 0, 0], ["C", "4i", 0.4024, 0, 0.2162], ["O", "4i", 0.2619, 0, 0.2244], ["O", "8j", 0.0259, 0.2863, 0.7803]], "relaxed_in": "r²SCAN+U (U = 2.5 eV on Fe)", "starting_structure": "a calculated one, made by putting other elements into a structure from the Materials Project or the Crystallography Open Database and relaxing it with the learned potential PET-OMat"}, "ground_state": {"method": "r²SCAN+U", "program": "dft", "energy_above_hull_meV_per_atom": 0, "magnetic_order": "antiferromagnetic"}, "notes_on_the_results": {"notes": ["In the calculated order, spins are opposed in 2/3 of the Fe–Fe pairs at 5.22 Å and in all at 6.41 Å. The real crystal's pattern can be another.", "It isn't an altermagnet, since a translation takes one spin's atoms to the other's, which makes the two spins' bands the same at every k-point. None of the orders that were searched is one.", "The remaining notes are on the crystal's structure and ground state.", "The crystal's relaxation began in space group R-3m with 11 atoms in the primitive cell, and didn't keep that symmetry."]}}